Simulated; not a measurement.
{"formula": "ZnC4O4·2H2O", "space_group": "C2/c", "property": "large polarons", "method": {"name": "r²SCAN, by Fröhlich's model and Feynman's solution of it, from the band masses, the Born charges and the vibrations at Γ", "program": "dft", "known_error": "In our tests on six simple semiconductors and halides, the electrons' coupling lay within 20% of the value that follows from measurements in five (listed by Devreese, arXiv:cond-mat/0004497) and was half of it in CuCl (whose measured phonon we took from memory), and holes, edges of d or f bands and compounds of Pb, Bi or Po weren't tested."}, "notes": ["Masses are in electron masses, at the polar phonons' energy from each band edge, and α is the Fröhlich coupling. The model leaves out short-range forces, which can trap a carrier whatever its α.", "Here k is in the reciprocal vectors of the cell that is given.", "The remaining notes are on the crystal's structure and ground state.", "The gap in r²SCAN is typically 20 to 30% too narrow, by our tests."], "values": {"electron_frohlich_coupling": null, "electron_polaron_binding_meV": null, "electron_polaron_mass_m_e": null, "hole_frohlich_coupling": null, "hole_polaron_binding_meV": null, "hole_polaron_mass_m_e": null, "mean_longitudinal_polar_phonon_meV": 55}, "structure": {"cell": {"a": 13.133, "b": 7.17, "c": 7.753, "beta": 123.65}, "sites": [["Zn", "4c", 0.25, 0.25, 0], ["H", "8f", 0.0268, 0.1862, 0.941], ["H", "8f", 0.1388, 0.0782, 0.1329], ["C", "8f", 0.0417, 0.3716, 0.3401], ["C", "8f", 0.1397, 0.3817, 0.5564], ["O", "8f", 0.1068, 0.1293, 0.9952], ["O", "8f", 0.1257, 0.2876, 0.6797], ["O", "8f", 0.2301, 0.4824, 0.6057]], "relaxed_in": "r²SCAN", "starting_structure": "a measured one from the Crystallography Open Database"}, "ground_state": {"method": "r²SCAN", "program": "dft", "energy_above_hull_meV_per_atom": 222, "magnetic_order": "none"}, "notes_on_the_results": {"notes": ["ε∞ is 2.76 and ε₀ is 5.63, and 1/ε∞ − 1/ε₀, as a mean over directions, is 0.189. The longitudinal polar modes that screen most lie between 19 and 199 meV. One mean stands for them only roughly.", "Electrons, at the zone-boundary point k = (1, 0, 0): the conductivity mass is 2.3, and α uses ⟨√m⟩² = 9.2. Summed over the polar modes, α is 10.28, and with a mean phonon of 53 meV the length √(ħ/2mω) is 2.8 Å. The polaron is bound by 753 meV, and its mass is 160. With the band's anisotropy, the coupling is taken to add to the polaron's mass as α = 9.13 would in a round band. By direction and band, the masses run from about 2.6 to 34 or more, so one mass stands for them only roughly. The polaron's binding and mass are unsure, since so strongly coupled a carrier may well trap itself and hop, which a large polaron's model doesn't describe. None of these numbers for the electrons counts as a value, since in some directions their band turns back short of the energy at which its mass is fitted, which can make the conductivity mass several times too light, and since in r²SCAN another valley at a point near k = (0.83, 0, −0.63), or a flat stretch of the band, lies within 0.05 eV of their edge, and the model leaves that out.", "Holes, at Γ: the conductivity mass is 4.5, and α uses ⟨√m⟩² = 5.3. Summed over the polar modes, α is 7.61, and with a mean phonon of 55 meV the length √(ħ/2mω) is 3.6 Å. The polaron is bound by 494 meV, and its mass is 130. By direction and band, the masses run from about 3.2 to 11 or more, so one mass stands for them only roughly. The polaron's binding and mass are unsure, since so strongly coupled a carrier may well trap itself and hop, which a large polaron's model doesn't describe. None of these numbers for the holes counts as a value, since in r²SCAN another valley at a point near k = (1.12, 0, −0.19), or a flat stretch of the band, lies within 0.05 eV of their edge, and the model leaves that out."]}, "run_times": {"this_property": ["r²SCAN DFPT Γ-point phonons, permittivity and Born charges with their ground state (30 atoms, 36 k-points, further k-points of its own for the field's response): 70 s on 16 vCPUs (Intel Xeon).", "r²SCAN single point with band energies, 8 runs (30 atoms, 36 k-points): from 4 s (bands at 15 k-points) to 24 s (bands at 105 k-points) on 16 vCPUs, summing to 86 s.", "Together these used 42 vCPU-minutes."]}}